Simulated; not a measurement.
{"formula": "C18H10Cl2O2", "space_group": "P-1", "property": "Bader charges", "method": {"name": "r²SCAN+rVV10, with Bader's analysis of the density", "program": "our DFT code", "known_error": "In our tests on over 100 crystals, our DFT code's and VASP's mean charges of an element differed by 0.01 e in the median, and by about 0.3 e at most, in perchlorates, where our DFT code's match a calculation with all the electrons."}, "notes": ["Sites are numbered by element in the order of the structure's list, and are given only where an element's atoms differ by 0.05 e or more.", "A Bader charge is not an oxidation state: in a salt it's usually smaller, and in an alloy it also counts how the atoms share the space.", "Our own script averages the atoms' charges, and gives any maximum of the density on a bond between two like atoms of a non-metal or metalloid to those atoms.", "The remaining notes are on the crystal's structure and ground state.", "In a crystal of molecules, the gap in r²SCAN+rVV10 was typically 35 to 45% narrower than by G₀W₀ in our tests."], "values": {"mean_charges_e": {"C": 0.11, "H": 0.08, "O": -1.17, "Cl": -0.24}, "charges_of_unlike_sites_e": {"C1": -0.04, "C2": -0.04, "C3": 0.0, "C4": -0.03, "C5": -0.03, "C6": -0.03, "C7": -0.02, "C8": -0.01, "C9": -0.01, "C10": -0.04, "C11": -0.01, "C12": 1.06, "C13": 0.12, "C14": -0.04, "C15": 0.0, "C16": -0.03, "C17": 0.12, "C18": 1.04, "H1": 0.14, "H2": 0.08, "H3": 0.06, "H4": 0.08, "H5": 0.05, "H6": 0.08, "H7": 0.09, "H8": 0.05, "H9": 0.08, "H10": 0.12}, "mean_basin_volumes_Å3": {"C": 9.8, "H": 6.4, "O": 16.5, "Cl": 29.6}}, "structure": {"cell": {"a": 6.848, "b": 8.07, "c": 13.775, "alpha": 78.2, "beta": 80.96, "gamma": 65.05}, "sites": [["C", "2i", 0.0587, 0.1891, 0.2732], ["C", "2i", 0.0357, 0.2096, 0.9876], ["C", "2i", 0.0917, 0.4671, 0.1509], ["C", "2i", 0.1227, 0.4443, 0.8752], ["C", "2i", 0.1758, 0.705, 0.0394], ["C", "2i", 0.1574, 0.2958, 0.2194], ["C", "2i", 0.1651, 0.2999, 0.6272], ["C", "2i", 0.1748, 0.1602, 0.58], ["C", "2i", 0.185, 0.2842, 0.9442], ["C", "2i", 0.2404, 0.5438, 0.108], ["C", "2i", 0.2294, 0.438, 0.5747], ["C", "2i", 0.2513, 0.0065, 0.4324], ["C", "2i", 0.2583, 0.0429, 0.3187], ["C", "2i", 0.2479, 0.1566, 0.4797], ["C", "2i", 0.3079, 0.4334, 0.476], ["C", "2i", 0.3195, 0.2925, 0.4281], ["C", "2i", 0.3735, 0.1749, 0.2625], ["C", "2i", 0.4262, 0.2817, 0.3269], ["H", "2i", 0.1063, 0.7993, 0.717], ["H", "2i", 0.1075, 0.3008, 0.705], ["H", "2i", 0.0841, 0.0861, 0.0431], ["H", "2i", 0.1226, 0.0539, 0.6196], ["H", "2i", 0.2923, 0.7624, 0.0057], ["H", "2i", 0.2381, 0.5033, 0.8415], ["H", "2i", 0.2233, 0.5471, 0.6113], ["H", "2i", 0.3501, 0.217, 0.9649], ["H", "2i", 0.4059, 0.4763, 0.128], ["H", "2i", 0.3612, 0.5385, 0.4349], ["O", "2i", 0.2374, 0.8678, 0.4808], ["O", "2i", 0.4581, 0.6367, 0.7075], ["Cl", "2i", 0.3411, 0.8293, 0.2723], ["Cl", "2i", 0.4021, 0.9232, 0.8228]], "relaxed_in": "r²SCAN+rVV10", "starting_structure": "a measured one from the Crystallography Open Database"}, "ground_state": {"method": "r²SCAN+rVV10", "program": "our DFT code", "energy_above_hull_meV_per_atom": 294, "magnetic_order": "none"}, "notes_on_the_results": {"notes": ["The remaining notes are on the crystal's structure and ground state.", "Its volume ends 7% smaller than in the measured structure from which it began. The calculation leaves out thermal and zero-point expansion."]}, "run_times": {"this_property": ["Our DFT code, r²SCAN+rVV10 single point with Bader charges (64 atoms, 72 k-points): 91 s on 16 vCPUs (Intel Xeon)."]}}